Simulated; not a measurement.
{"formula": "Sc8Rh", "space_group": "I4/mmm", "property": "magnetic ground state among collinear orders", "method": {"name": "r²SCAN", "program": "dft", "known_error": "On metals with no moment on V to Ni or in an f shell in our tests, it told rightly whether a magnet has a net moment or is an antiferromagnet in 4 of 7, gave moments to 7 of 18 that have no magnetic order, and made weak magnets' moments several times too large. Its competing phases and elements may have used any of our builds. Put on one zero, their energies agreed within 0.13 meV per atom in nine of ten, but about one magnetic run in fifty ended in another state."}, "notes": ["The moments are spins alone, and a site's is that within a sphere whose radius is about 0.4 of its atom's shortest bond.", "A label such as Sc1 counts that element's sites, in the structure's order.", "The polarisation is averaged over about 0.1 eV."], "caution": "Some of these results are doubtful; see the notes after them.", "values": {"magnetic_order": "ferrimagnetic", "kind_of_order_is_decided_in_this_method": false, "net_moment_μB_per_formula_unit": 0.48, "magnetisation_T": 0.027, "site_moments_μB": {"Sc1": -0.08, "Sc2": 0.15}, "spin_polarisation_at_fermi_level_percent": 0, "list_of_orders": [{"order": "parallel spins on Sc2 with Sc1 opposed", "energy_meV_per_magnetic_atom": 0}, {"order": "no moments", "energy_meV_per_magnetic_atom": 2.2}]}, "structure": {"cell": {"a": 10.81, "c": 3.534}, "sites": [["Sc", "8h", 0.3544, 0.3544, 0], ["Sc", "8i", 0.3369, 0, 0], ["Rh", "2a", 0, 0, 0]], "relaxed_in": "r²SCAN", "starting_structure": "a calculated one from the Alexandria database"}, "ground_state": {"method": "r²SCAN", "program": "dft", "energy_above_hull_meV_per_atom": 120}, "notes_on_the_results": {"notes": ["By their coarse meshes of k-points, the list's energies can be several meV off.", "The magnetic order is undecided, since the lowest states are too close to rank with confidence. One of them has no moments, and the values are for another. Spins are parallel out to 3.06 Å, and opposed in all of the Sc1–Sc2 pairs at 3.14 Å and in none of the Sc1–Sc1 pairs at 3.15 Å. DFT often gives a metal weak moments that the real one lacks, so this one's may not be real.", "No state is clearly lower than this one, of those found from 14 collinear starts. The list's distances and energies, per Sc, are from rougher runs with fewer k-points, on the structure relaxed from parallel spins. With the two compared states relaxed and with the full k-points, the best other state whose large spins aren't parallel lies 2.2 meV per Sc higher. One rougher run, whose opposed spins are slight within the atomic spheres, ended 0.5 meV per Sc above parallel spins, and isn't counted among the other states."]}}